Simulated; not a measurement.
{"formula": "YCrTeO6", "space_group": "P-31c", "property": "lattice thermal conductivity", "of": {"temperature_K": 300}, "method": {"name": "the phonons' Boltzmann equation with three-phonon, four-phonon and isotope scattering but none by spins, and wave-like tunnelling between branches, on forces from r²SCAN+U", "program": "The DFT code, phono3py 4.13 and FourPhonon 1.3, with our own scripts for the force constants", "known_error": "In our test of r²SCAN near 300 K on 44 crystals that are bonded in three dimensions, it lay typically 13% above single crystals' measured values and 50% above polycrystals', and one in ten was off by a factor of 2. None of those was a metal or a magnet, or held hydrogen."}, "notes": ["The crystal is taken as perfectly ordered, and any mixing of its elements on one kind of site, as in a solid solution, would usually lower the conductivity, and greatly if their masses differ widely.", "The conductivity is a mean over directions, for the perfect lattice as it is at 0 K, whether or not that survives to this temperature.", "The force constants were fitted to the forces in 40 randomly displaced supercells, with Born charges found by perturbation theory with PBEsol+U, on the crystal as relaxed in that, with a U of 2.8 eV on Cr.", "The strongest bonds set the cubic forces' share, which says little of a loosely held atom.", "The carriers' medians are weighted by the heat that each mode carries, and that of the free path needn't be the product of the other two. These medians follow whichever modes still carry the heat, so more scattering can raise them.", "Branches are counted from the lowest at each wavevector.", "The phonons' mesh has 405 wavevectors, and a listed mode's share of the heat is that of all its equivalent wavevectors together. The modes nearest Γ also stand for the longer waves that the mesh misses, so their shares, and those of the lowest frequencies, depend on the mesh.", "Tunnelling between branches is in the conductivity, and is left out of the shares of the heat and of the medians.", "The grains' walls are taken to scatter every phonon. The values by axis within one grain have the bulk crystal's tunnelling.", "The heat capacity and the diffusivity too are the vibrations' alone.", "Wavevectors q are in the reciprocal axes of the conventional cell.", "The values leave out spin–orbit coupling.", "The remaining notes are on the crystal's structure and ground state.", "In our tests on oxides, the gap in r²SCAN with a U missed measured ones by 0.5 eV on average, and was about as often too wide as too narrow.", "r²SCAN+U can choose the wrong magnetic order, or give one to a crystal that really has none."], "caution": "The crystal's structure or ground state is in some doubt; see the notes after the results.", "values": {"conductivity_W_per_m_K": 13, "conductivity_by_axis_W_per_m_K": {"a": 14, "b": 14, "c": 9.5}, "isotopically_pure_conductivity_W_per_m_K": 13, "conductivity_in_100_nm_grains_W_per_m_K": 7.6, "conductivity_by_axis_within_one_100_nm_grain_W_per_m_K": {"a": 8.5, "b": 8.5, "c": 5.9}, "frequency_below_which_heat_is_carried_in_100_nm_grains_cm-1": {"50%": 98, "90%": 260}, "percent_of_heat_by_the_lowest_three_branches_in_100_nm_grains": 53, "lattice_thermal_diffusivity_mm2_per_s": 5.1, "isochoric_heat_capacity_MJ_per_m3_K": 2.46, "heat_carriers": {"median_free_path_nm": 52, "median_speed_km_per_s": 3.3, "median_lifetime_ps": 15, "percent_of_heat_capacity_that_carries_half_the_heat": 1.3}, "frequency_below_which_heat_is_carried_cm-1": {"50%": 78, "90%": 197}, "percent_of_heat_by_frequency_cm-1": {"0 to 50": 17, "50 to 100": 49, "100 to 150": 20, "150 to 200": 5, "200 to 250": 3, "250 to 300": 2, "300 to 350": 2, "over 350": 3}, "percent_of_heat_by_branch": {"1": 22, "2": 20, "3": 25, "4": 7, "5": 8, "6": 3, "7 to 54": 15}, "modes_that_carry_the_most_heat": [{"branch": 3, "at": "q = (1/9, 0, 0)", "equivalent_wavevectors": 6, "frequency_cm-1": 62, "speed_km_per_s": 7.2, "lifetime_ps": 46, "percent_of_heat": 10.1}, {"branch": 3, "at": "q = (1/9, 0, 1/5)", "equivalent_wavevectors": 12, "frequency_cm-1": 75, "speed_km_per_s": 6.7, "lifetime_ps": 18, "percent_of_heat": 5.4}, {"branch": 1, "at": "q = (1/9, 0, 1/5)", "equivalent_wavevectors": 12, "frequency_cm-1": 38, "speed_km_per_s": 3.4, "lifetime_ps": 63, "percent_of_heat": 5.2}, {"branch": 2, "at": "q = (1/9, 0, 1/5)", "equivalent_wavevectors": 12, "frequency_cm-1": 41, "speed_km_per_s": 4.0, "lifetime_ps": 28, "percent_of_heat": 3.2}, {"branch": 1, "at": "q = (1/9, 0, 0)", "equivalent_wavevectors": 6, "frequency_cm-1": 28, "speed_km_per_s": 3.3, "lifetime_ps": 64, "percent_of_heat": 2.9}, {"branch": 3, "at": "q = (0, 0, 1/5)", "equivalent_wavevectors": 2, "frequency_cm-1": 41, "speed_km_per_s": 5.8, "lifetime_ps": 60, "percent_of_heat": 2.5}, {"branch": 5, "at": "q = (1/9, 0, 2/5)", "equivalent_wavevectors": 12, "frequency_cm-1": 99, "speed_km_per_s": 5.4, "lifetime_ps": 12, "percent_of_heat": 1.9}, {"branch": 2, "at": "q = (1/9, 0, 0)", "equivalent_wavevectors": 6, "frequency_cm-1": 36, "speed_km_per_s": 4.3, "lifetime_ps": 24, "percent_of_heat": 1.9}], "heat_capacity_weighted_anharmonic_linewidth_percent_of_frequency": 0.81, "cubic_forces_at_classical_thermal_displacements_percent_of_harmonic": 13, "four_phonon_percent_of_heat_carrying_phonons_scattering": 3, "tunnelling_percent_of_conductivity": 2}, "structure": {"cell": {"a": 5.121, "c": 9.728}, "sites": [["Y", "2b", 0, 0, 0], ["Cr", "2c", "1/3", "2/3", 0.25], ["Te", "2d", "2/3", "1/3", 0.25], ["O", "12i", 0.009, 0.3655, 0.6403]], "relaxed_in": "r²SCAN+U (U = 1 eV on Cr)", "starting_structure": "a calculated one from the Materials Project"}, "ground_state": {"method": "r²SCAN+U", "program": "dft", "energy_above_hull_meV_per_atom": 0, "magnetic_order": "antiferromagnetic"}, "notes_on_the_results": {"notes": ["The forces are those of the antiferromagnetic state that was calculated, at 0 K. Its spins then have less symmetry than the crystal, so the fit averages the force constants over their domains, and misses the harmonic forces by 0.9%. Heat that the spins carry is left out, and so is their scattering of phonons. That scattering would lower the lattice's part, above all where the spins are disordered. In our test at 300 K, MnF₂, MnO and MnTe, and NiO and Fe₂O₃ with a U, came out at 0.7 to 1.4 times their measured conductivities, but Cr₂O₃ at 3.4 times.", "The conductivity would be 3% higher without four-phonon scattering, and 1% higher in the relaxation-time approximation.", "Our own correction for the longest sound waves, which phono3py's mesh samples poorly, gives 13% of the conductivity.", "Tunnelling isn't calculated again for the mean values without four-phonon scattering, with one isotope of each element and in grains, but is held at 0.31 W/(m K).", "By the fitted force constants, the lowest optical mode at Γ is 107 cm⁻¹, moving the atoms mostly perpendicular to c, with 48% of its kinetic energy on Te, 32% on O and 19% on Cr; and the lowest mode of the waves that double the cell, at A, is 65 cm⁻¹, moving the atoms mostly perpendicular to c, with 36% of its kinetic energy on Te, 26% on O, 23% on Y and 15% on Cr.", "A separate calculation of its harmonic spectrum, by frozen waves, found no imaginary mode at its own wavevectors.", "The remaining notes are on the crystal's structure and ground state.", "Learned potentials relaxed some other structures of this formula and put them higher, and DFT didn't calculate them, so one may still be lower."]}, "run_times": {"this_property": ["Drawing of randomly displaced supercells: 4 s on 4 vCPUs (Intel Xeon).", "r²SCAN+U single point, 44 runs (spin-polarised): from 29 s (108 atoms, 4 k-points) to 2.5 min (180 atoms, 4 k-points) on 16 vCPUs (AMD EPYC), summing to 46 min.", "PBEsol+U single point (36 atoms, 24 k-points, spin-polarised): 25 s on 4 vCPUs (AMD EPYC).", "PBEsol+U single point (36 atoms, 90 k-points, spin-polarised): 29 s on 16 vCPUs (AMD EPYC).", "PBEsol+U relaxation (36 atoms, 24 k-points, spin-polarised, 5 steps): 14 s on 16 vCPUs (Intel Xeon).", "PBEsol+U single point with band energies, 3 runs (36 atoms, 90 k-points, spin-polarised): from 24 s (bands at 16 k-points) to 44 s (bands at 47 k-points) on 16 vCPUs (AMD EPYC), summing to 97 s.", "PBEsol+U DFPT permittivity and Born charges with their ground state (36 atoms, 45 k-points, 96-point k-mesh for the field's response in a reduced basis, spin-polarised): 10 min on 16 vCPUs (AMD EPYC).", "phono3py and FourPhonon, phonon Boltzmann transport with three-phonon scattering and randomly sampled four-phonon processes, after a fit of force constants to given forces (18 atoms, 405 three-phonon q-points): 3.1 min on 16 vCPUs (Intel Xeon).", "Together these used 17 vCPU-hours."]}}